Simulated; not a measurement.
{"formula": "SrMg2Bi2", "space_group": "P-3m1", "property": "point defect", "of": {"defect": "interstitial H"}, "method": {"name": "DD-RSH-CAM supercell at one k-point, with the atoms held where r²SCAN+rVV10 left them after a search in PBEsol, and corrected for its size", "program": "VASP 6.6.1, with our DFT code for the band gap and the permittivities, and pydefect 0.10.1 for the correction", "known_error": "Hydrogen's levels were 0.13 eV from measured ones on average in eight semiconductors."}, "notes": ["Charges from +1 to −1 were calculated, in a supercell of 50 atoms whose images lie 11.5 Å apart. There, at one mean-value k-point, away from Γ, VASP relaxed ten defect structures with PBEsol, and then, with r²SCAN+rVV10, the best at each charge that the defect held. A relaxation stops, often at its first step in the second functional, once it is predicted to gain under 4 meV more in the first or 8 meV in the second, and that gain is counted. One that runs out of steps may have up to 50 meV left. The size correction (after Kumagai and Oba) uses a static permittivity of 15.0 to 16.3 by axis.", "Only its likeliest places were calculated, so a lower one may have been missed. Only the nearest neighbours are listed, so longer bonds may be left out.", "The remaining notes are on the crystal's structure and ground state.", "The ground state's two gaps alone don't show whether spin–orbit coupling has inverted the bands.", "Without spin–orbit coupling, the gap in r²SCAN+rVV10 of a compound of Pb, Bi or Po can be far wider than the real one, as it is in PbTe and Bi₂Te₃.", "With spin–orbit coupling a gap in r²SCAN+rVV10 is usually too narrow, unless the bands are inverted, so it needn't be nearer the real one than the gap without."], "structure": {"cell": {"a": 4.798, "c": 7.936}, "sites": [["Sr", "1a", 0, 0, 0], ["Mg", "2d", "1/3", "2/3", 0.3742], ["Bi", "2d", "1/3", "2/3", 0.7467]], "relaxed_in": "r²SCAN+rVV10", "starting_structure": "a calculated one from the Materials Project"}, "values": {"host_band_gap_eV": 1.27, "stable_charges": [1, -1], "transition_levels": [{"charges": "+1/-1", "above_valence_band_eV": 0.27, "below_conduction_band_eV": 1.0}]}, "ground_state": {"method": "r²SCAN+rVV10", "program": "our DFT code", "energy_above_hull_meV_per_atom": 0, "magnetic_order": "none"}, "notes_on_the_results": {"notes": ["VASP then ran DD-RSH-CAM on two of the defect's structures and on the perfect cell, with the atoms held. Those are the states that were stable in r²SCAN or might become so, and the hybrid hasn't tested any other charge. The valence-band top is the perfect cell's highest level, moved by r²SCAN's step from its k-point to the true top, and the gap of 1.3 eV is DD-RSH-CAM's by our DFT code. These values leave out spin–orbit coupling, which narrows the ground state's gap by 0.57 eV. DD-RSH-CAM's share of exact exchange falls from 100% at short range to 10% at long range, which is the inverse of the crystal's electronic permittivity, and is half way between at 0.4 Å.", "As the Fermi level rises through the gap, the defect's charge goes from +1 to −1. (+1/−1) lies 0.27 eV above the valence-band top and 1.00 eV below the conduction-band bottom. It takes more than one electron at once (negative U), and there the charge 0 lies 0.25 eV higher by a hydrogen-like estimate.", "Counting from the valence-band top, the study from r²SCAN+rVV10's energies, in HSE06's gap of 1.1 eV, has (+1/−1) at 0.20 eV. That puts (+1/−1) 0.93 eV below HSE06's conduction-band bottom.", "At a charge of +1, it has 1 Bi at 1.90 Å and 1 Mg at 1.96 Å. At a charge of −1, it has 1 Mg at 2.00 Å and 3 Sr at 2.56 Å."]}, "run_times": {"this_property": ["Our DFT code, r²SCAN DFPT permittivity and Born charges with their ground state (5 atoms, 196 k-points, 847-point k-mesh for the density and further k-points of its own for the field's response): 39 s on 16 vCPUs (AMD EPYC).", "Our DFT code, RPA@r²SCAN dielectric matrix at one q-point with its ground state (5 atoms, 4 k-points, 660 empty bands, 150 eV screening cutoff): 9 s on 16 vCPUs (AMD EPYC).", "Our DFT code, DD-RSH-CAM single point (5 atoms, 144 k-points): 29 s on 16 vCPUs (AMD EPYC).", "Our DFT code, DD-RSH-CAM's screened stand-in single point with band energies (5 atoms, 144 k-points, bands at 1 k-point): 43 s on 16 vCPUs (AMD EPYC).", "Our DFT code, r²SCAN single point, 2 runs (5 atoms): 4 s (75 k-points) and 8 s (288 k-points) on 4 vCPUs (AMD EPYC).", "Our DFT code, r²SCAN single point with band energies, 2 runs (5 atoms, 75 k-points): 6 s (bands at 19 k-points) and 8 s (bands at 68 k-points) on 4 vCPUs (AMD EPYC).", "Our DFT code, HSE06 single point with band energies (5 atoms, 144 k-points, bands at 1 k-point): 36 s on 16 vCPUs (AMD EPYC).", "Our DFT code, r²SCAN single point with band energies (5 atoms, 144 k-points, bands at 4 k-points): 7 s on 4 vCPUs (AMD EPYC).", "Our DFT code, r²SCAN DFPT Γ-point phonons, permittivity and Born charges with their ground state (5 atoms, 196 k-points, 847-point k-mesh for the density and further k-points of its own for the field's response): 48 s on 16 vCPUs (AMD EPYC).", "pydefect, finite-size charge corrections, 12 runs: 2 to 3 s each on 4 vCPUs (AMD EPYC), summing to 25 s.", "Its runs, timed or not, include those on the perfect crystal, and the semilocal search for the defect's structures."]}}